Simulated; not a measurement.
{"property": "adsorption energy", "adsorbate": "HfCp(NMe2)3", "adsorbate_name": "(cyclopentadienyl)tris(dimethylamido)hafnium", "adsorbate_formula": "C11H23HfN3", "surface": "Ru(0001), with a quarter layer of O in hcp hollows (2×2)", "series": ["Adsorption of compounds of Hf on Ru(0001), with a quarter layer of O in hcp hollows (2×2), changing the ligands", "Adsorption of HfCp(NMe2)3 on metals with adsorbed O, changing the metal, with its usual cover of O", "Adsorption of HfCp(NMe2)3 on the metals, nitrides and oxides that meet in selective deposition, changing the surface", "Adsorption of HfCp(NMe2)3 on Ru(0001), changing how the surface is ended"], "definition": "The energy of the slab with one adsorbate, less those of the relaxed clean slab and the free adsorbate, so that a negative one means binding. It has no zero-point, thermal or spin–orbit term.", "method": "Plane-wave PAW DFT, with a dipole correction and Gaussian smearing of 0.2 eV, extrapolated to none. r²SCAN+rVV10 relaxed the slabs at a cutoff of 570 eV with a shifted 2×2 mesh, and their energies are single points with a shifted 3×3 mesh. rev-vdW-DF2 and vdW-DF2 each relaxed the lowest structure and its references again, with no search of its own (so a looser form may be lower in it) and with the slab scaled to its own lattice, at 510 eV (570 for vdW-DF2). The free adsorbate is in a box, at Γ with 0.01 eV of smearing, relaxed from a conformer that the learned potential OrbMol chose. The DFT code's cutoffs are the middle of a smooth edge, and its single points have its search for lower electronic states. The slab's runs have no spin.", "slab": "The slab was cut from the bulk crystal, with 4 atomic layers. The lowest 2 are held at the bulk's places. Its cell has 64 Ru and 4 O, and one adsorbate on one side, which is 0.99 per nm².", "search": "The learned potential PET-MAD with D3 and another learned potential proposed poses from 240 starts and 72 further moves. DFT took a few steps in 14 trials, and went on to relax 3. The search was for the whole molecule, and didn't look for its reactions, whose products may lie much lower. A further search with PET-MAD, from 80 more starts, let the molecule's ligands slip on its metal, and DFT's trials include its best whole poses. Starts were put in contact, so a barrier may lie between the gas and a structure here.", "known_errors": "This sort of face wasn't checked against measurements. On others r²SCAN+rVV10 mostly bound small adsorbates too strongly, with mean errors of 23% for atoms, radicals and CO on bare metals, 31% for other molecules there and 41% on bare conducting compounds. Against the RPA on its own structures, on Cu, Ru, Mo and TiN, r²SCAN+rVV10 bound molecules more strongly by 0.42 eV on average (44%, in 38 cases), and atoms and radicals by 0.45 eV (12%, in 17). rev-vdW-DF2 did so by 21% and 13%. In 70 random cases, two searches that were at least as thorough as this one differed by over 0.05 eV in five (by up to 1.2 eV, or about 50%), and in a sixth only one of them found a minimum with the molecule whole. So a lower structure is missed in a few per cent or more. In 25 cases, 1.3 to 2 times the area moved the energy by 0.02 eV on average (1%), and 0.19 at most. On ten metallic faces two more held layers moved CO's and O's energies by 0.06 eV on average (2%), and by 0.13 at most.", "adsorption_energy_eV": {"r²SCAN+rVV10": -2.33, "rev-vdW-DF2": -1.76, "vdW-DF2": -1.01}, "agreement": "The 3 functionals agree on the sign. They span 1.32 eV, or 57% of r²SCAN+rVV10's value.", "log10_of_the_desorption_rate_per_s": {"about": "Only an estimate, which takes the binding energy for the barrier. Its prefactor of 1e16 per second is assumed, and could be off by two or three powers of ten. Each 0.1 eV of error in the energy is about another, and r²SCAN+rVV10 mostly binds too strongly, so the true rate is probably higher, and may lie outside the range. A reaction may come first.", "150 °C": {"r²SCAN+rVV10": -12, "range_over_the_functionals": [-12, 4]}, "300 °C": {"r²SCAN+rVV10": -4, "range_over_the_functionals": [-4, 7]}}, "in_r²SCAN+rVV10": {"geometry": {"about": "A bond here is a distance within 0.4 Å of the sum of two covalent radii, or 0.3 Å with H.", "binding": "Its Hf is bonded to 1 O of the surface; 1 of its N is bonded to 1 Ru of the surface; 2 of its H are each bonded to 1 Ru of the surface.", "bonds_to_the_surface": {"adsorbate Hf (which had bonds to 5 C and 3 N) to surface O (which had bonds to 3 Ru)": {"ang": [2.16], "bond_index_ICOBI": [0.49]}, "adsorbate N (which had bonds to 2 C and 1 Hf) to surface Ru (which had 1 O among its neighbours)": {"ang": [2.23], "bond_index_ICOBI": [0.41]}, "adsorbate H (which had bonds to 1 C) to surface Ru": {"ang": [1.93, 2.02], "bond_index_ICOBI": [0.1, 0.07]}}, "height_of_its_lowest_N_over_the_outermost_O_ang": 1.24, "its_most_changed_bonds_free_and_adsorbed_ang": {"Hf–N": [[2.036, 2.356], [2.042, 2.12], [2.047, 2.076]], "Hf–C": [[2.512, 2.572], [2.559, 2.514], [2.554, 2.521], [2.535, 2.56]], "C–H": [[1.1, 1.16], [1.1, 1.137], [1.079, 1.097], [1.101, 1.088]]}, "angles_free_and_adsorbed_deg": {"at its bonded N": [[111.1, 120.8, 127.7], [108.3, 108.4, 122.8]]}, "largest_move_in_the_slab_but_for_H_ang": {"Ru": 0.26}, "shortest_distance_to_its_periodic_images_ang": 2.64}, "parts_of_the_energy_eV": {"straining_the_slab": 0.48, "straining_the_adsorbate": 2.0, "between_its_periodic_images_without_the_slab": -0.07, "joining_the_two_in_those_shapes": -4.74}, "rVV10's_term_within_the_whole_eV": -1.42, "bader_charges_e": {"net_on_the_adsorbate's_atoms": 0.36, "at_its_closest_bonds_before_and_after": {"adsorbate Hf (which had bonds to 5 C and 3 N)": [2.35, 2.41], "surface O (which had bonds to 3 Ru)": [-0.93, -1.11], "adsorbate N (which had bonds to 2 C and 1 Hf)": [-1.25, -1.12], "surface Ru (which had 1 O among its neighbours)": [0.24, 0.34]}}, "dipole_of_the_free_adsorbate_debye": 0.21, "work_function_clean_and_covered_eV": [5.29, 3.77], "d_band_centre_of_the_clean_site_from_the_fermi_level_eV": {"Ru": -1.81}, "other_relaxed_structures": [{"binding": "3 of its H are each bonded to 1 Ru of the surface.", "closest_bonds": ["adsorbate H (which had bonds to 1 C) to surface Ru, 1.96 Å", "adsorbate H (which had bonds to 1 C) to surface Ru, 1.97 Å"], "energy_from_the_same_zero_eV": -2.1}, {"binding": "Its Hf is bonded to 1 O of the surface; 2 of its H are each bonded to 1 Ru of the surface.", "closest_bonds": ["adsorbate Hf (which had bonds to 5 C and 3 N) to surface O (which had bonds to 3 Ru), 2.37 Å", "adsorbate H (which had bonds to 1 C) to surface Ru, 1.84 Å"], "energy_from_the_same_zero_eV": -2.08}], "structure": {"about": "In Å, from the slab's nearest atom, with z along the outward normal.", "cell_ang": [[10.788, 0.0, 0.0], [-5.394, 9.343, 0.0], [0.0, 0.0, 31.0]], "adsorbate": ["Hf -0.84 3.39 3.30", "C -3.35 3.35 3.53", "C -2.82 3.33 4.84", "C -2.22 4.58 5.10", "C -2.35 5.37 3.94", "C -3.06 4.61 2.97", "H -3.89 2.56 3.03", "H -2.86 2.49 5.53", "H -1.72 4.87 6.01", "H -2.04 6.39 3.82", "H -3.49 5.03 2.05", "C 0.02 0.50 2.85", "N -1.08 1.28 3.28", "C -2.10 0.40 3.82", "H 0.27 -0.33 3.54", "H -0.25 -0.12 1.91", "H 0.93 1.07 2.65", "H -3.05 0.90 3.96", "H -2.27 -0.45 3.15", "H -1.79 -0.02 4.80", "C 0.96 4.27 5.67", "N 0.47 3.15 4.89", "C 0.68 1.96 5.69", "H 0.75 5.23 5.20", "H 0.51 4.29 6.68", "H 2.05 4.21 5.82", "H 0.16 2.03 6.66", "H 0.33 1.07 5.18", "H 1.75 1.83 5.92", "C 0.38 6.53 2.97", "N 0.52 5.14 2.50", "C 1.92 4.75 2.65", "H -0.56 6.96 2.61", "H 0.38 6.59 4.07", "H 1.20 7.16 2.61", "H 2.33 5.05 3.62", "H 2.61 5.31 1.94", "H 2.06 3.67 2.55"], "nearest_atoms_of_the_slab": ["Ru 0.00 0.00 0.00", "Ru 2.69 4.68 0.02", "O 0.02 2.95 1.36", "O 2.74 7.79 1.21", "Ru -2.67 4.66 0.05", "Ru 0.03 4.80 0.36", "O -5.40 3.11 1.23", "Ru 1.29 7.00 0.04", "Ru -1.26 6.98 0.08", "O -2.70 7.78 1.25", "Ru -5.39 4.76 0.09", "Ru -4.11 6.96 0.09", "Ru 1.43 2.27 0.06", "Ru 4.15 6.95 0.08", "Ru -3.97 2.28 0.08", "Ru -2.70 0.10 0.08", "Ru -1.43 2.27 0.09", "Ru 2.71 0.09 0.10", "Ru 3.97 2.29 0.09", "Ru 0.00 9.35 -0.02"]}}, "as_the_other_functionals_relaxed_it": {"rev-vdW-DF2": {"lattice_longer_by_percent": 0.5, "bond_from_its_Hf_to_O_ang": 2.19}, "vdW-DF2": {"lattice_longer_by_percent": 3.6, "binding": "Its Hf is bonded to 1 O of the surface; 1 of its N is bonded to 1 Ru of the surface; 1 of its H is bonded to 1 Ru of the surface.", "bond_from_its_Hf_to_O_ang": 2.26}}, "orbital_levels_from_the_vacuum_eV": {"about": "An empty level within 1.2 eV of the vacuum is left out.", "r²SCAN+rVV10": {"free_adsorbate": {"highest_filled": -4.55}}}, "runs_below": "They are those on the slab with its adsorbate, and any that ran out of memory. The references' had like inputs, and are left out with their warnings. The first steps were stopped after six on purpose, which the DFT code can call a failure.", "run_times": ["run in the DFT code that needed more memory: 83 s on 8 vCPUs (AMD EPYC).", "relaxations with a learned potential, and not DFT, 2 runs (106 atoms): 3 to 63 s each on one shared H100.", "anneals by molecular dynamics, and relaxations with a learned potential, and not DFT (106 atoms): 35 s on one shared H100.", "search for poses with the learned potential PET-MAD-S 1.6.0 and D3, 2 runs (106 atoms): 1,477 to 1,696 s each on 16 vCPUs (AMD EPYC, Intel Xeon).", "r²SCAN+rVV10 first steps from several poses in the DFT code, 4 runs (106 atoms): 542 to 2,052 s each on 8 vCPUs (AMD EPYC, Intel Xeon).", "r²SCAN+rVV10 relaxation, 3 runs (106 atoms): 469 to 832 s each on 8 vCPUs (AMD EPYC).", "r²SCAN+rVV10 single point, 3 runs (106 atoms): 194 to 409 s each on 16 vCPUs (AMD EPYC).", "rev-vdW-DF2 relaxation (106 atoms): 675 s on 8 vCPUs (AMD EPYC).", "rev-vdW-DF2 single point (106 atoms): 63 s on 16 vCPUs (AMD EPYC).", "vdW-DF2 relaxation (106 atoms): 1,099 s on 8 vCPUs (AMD EPYC).", "vdW-DF2 single point (106 atoms): 74 s on 16 vCPUs (AMD EPYC)."]}